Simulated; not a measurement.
{"formula": "GaSe", "space_group": "R3m", "property": "point defect", "of": {"defect": "Sb on Se's site", "site": ["Se", "3a", 0, 0, 0.2853]}, "method": {"name": "HSE06 supercell at one k-point, with the atoms relaxed from where r²SCAN+rVV10 left them after a search in PBEsol, and corrected for its size, with r²SCAN+rVV10's changes of energy in a larger supercell of 128 atoms", "program": "VASP 6.6.1, with our DFT code for the band gap and the permittivities, and pydefect 0.10.1 for the correction", "known_error": "Only two deep acceptors' levels were checked, which were 0.06 and 0.13 eV deeper than measured; those tests had no larger supercell and no relaxation in the hybrid."}, "notes": ["Only the nearest neighbours are listed, so longer bonds may be left out. An element's sites are numbered in the order in which the structure lists them.", "The remaining notes are on the crystal's structure and ground state.", "The gap in r²SCAN+rVV10 is typically 20 to 30% too narrow, by our tests."], "caution": "Some of these results are doubtful; see the notes after them.", "structure": {"cell": {"a": 3.755, "c": 24.09}, "sites": [["Ga", "3a", 0, 0, 0], ["Ga", "3a", 0, 0, 0.1009], ["Se", "3a", 0, 0, 0.2853], ["Se", "3a", 0, 0, 0.4823]], "relaxed_in": "r²SCAN+rVV10", "starting_structure": "a calculated one from the Materials Project"}, "values": {"host_band_gap_eV": 1.83, "stable_charges": [0, -1], "transition_levels": [{"charges": "0/-1", "above_valence_band_eV": null, "below_conduction_band_eV": null}]}, "ground_state": {"method": "r²SCAN+rVV10", "program": "our DFT code", "energy_above_hull_meV_per_atom": 0, "magnetic_order": "none"}, "notes_on_the_results": {"notes": ["Charges from +1 to −1 were calculated, in a supercell of 48 atoms whose images lie 11.2 Å apart. There, at one mean-value k-point, away from Γ, VASP relaxed 14 defect structures with PBEsol, and then, with r²SCAN+rVV10, the best at each charge that the defect held. A relaxation stops, often at its first step in the second functional, once it is predicted to gain under 4 meV more in the first or 8 meV in the second, and that gain is counted. One that runs out of steps may have up to 50 meV left. The size correction (after Kumagai and Oba) uses a static permittivity of 6.1 to 10.4 by axis. Each of two sites of Se had its own search through the charges. The numbers here are for the site Se1, on which the defect costs least in r²SCAN+rVV10, to within 0.05 eV, at a charge of 0.", "VASP then relaxed the perfect cell and two of the defect's structures in HSE06, on the same lattice but without dispersion forces. The perfect cell's atoms moved by up to 0.02 Å, which gained 0.01 eV, and the defect's structures were given the same moves beforehand. The valence-band top is the perfect cell's highest level, moved by r²SCAN's step from its k-point to the true top. The gap of 1.83 eV is HSE06's by our DFT code on r²SCAN's structure, less the 0.01 eV by which relaxing narrowed it at the cell's k-point.", "A carrier is widely spread in the hybrid. In so small a cell its exchange with itself and the size correction then make its level too deep, so that isn't settled. In our tests such acceptors came out 0.15 to 0.35 eV deeper than measured.", "With r²SCAN+rVV10, VASP also relaxed the states that are stable or nearly so in a larger supercell, of 128 atoms whose images lie 15.0 Å apart, and corrected them likewise. That changed their energies by +0.13 eV at 0 and +0.03 eV at −1. HSE06 wasn't run in that cell, and its energies at those charges are given the same changes.", "As the Fermi level rises through the gap, the defect's charge goes from 0 to −1. (0/−1) isn't settled, and came out 0.29 eV above the valence-band top and 1.55 eV below the conduction-band bottom. No positive state was found to be stable in the gap.", "Counting from the valence-band top, the study from r²SCAN+rVV10's energies, in HSE06's gap of 1.84 eV on r²SCAN's structure, has (0/−1) at 0.14 eV.", "At a charge of −1, it has 3 Ga at 2.57 Å, where Se had 3 Ga at 2.45 Å, and lies 0.4 Å off the site. At a charge of 0, with one unpaired electron, it has 3 Ga at 2.57 Å, where Se had 3 Ga at 2.45 Å, and lies 0.3 Å off the site.", "The defect's own relaxation in HSE06 gained 0.02 eV at 0 and 0.03 eV at −1. At a charge of 0 a carrier has a wide orbital, which in so small a cell gains up to 0.11 eV too much by exchange with itself, so it may be bound that much less.", "The following capture's numbers are only for information, and aren't settled, since its level isn't. At a charge of 0 the defect can capture an electron from the conduction-band bottom, which frees 1.55 eV. The atoms then move, by 1.9 amu^½ Å in mass-weighted distance, and give 0.12 eV to phonons, so the emission peaks at 1.42 eV. Of that relaxation, 0.05 eV is the correction for the cell's size, mostly for the ions' polarisation beyond it. The motion and its forces are only those within the cell. They relax too little within the cell for the phonons' energy to be told from noise, but by a classical estimate the band is 0.19 eV wide at half its height at 300 K. As it came, that energy is 22 meV, for a Huang–Rhys factor of 5.6, which is only for information. The two states' parabolas cross 4.1 eV up, which is the classical barrier to capture without light. Any error in HSE06's gap passes into these energies.", "The levels on the other site are only for information, and are from r²SCAN+rVV10's energies in the first supercell, counted from HSE06's valence-band top. On Se2 it costs 0.04 eV less in mid-gap, and has (0/−1) shallow, about 0.061 eV from the valence-band top by a hydrogen-like model."]}, "run_times": {"this_property": ["Our DFT code, r²SCAN single point, 2 runs (4 atoms): 5 s (100 k-points) and 12 s (400 k-points) on 4 vCPUs.", "Our DFT code, r²SCAN single point with band energies, 4 runs (4 atoms): from 7 s (100 k-points, bands at 25 k-points) to 11 s (100 k-points, bands at 80 k-points) on 4 vCPUs, summing to 36 s.", "Our DFT code, HSE06 single point with band energies (4 atoms, 196 k-points, bands at 2 k-points): 23 s on 16 vCPUs (AMD EPYC).", "Our DFT code, r²SCAN DFPT Γ-point phonons, permittivity and Born charges with their ground state (4 atoms, 256 k-points, 864-point k-mesh for the density and further k-points of its own for the field's response): 31 s on 16 vCPUs (AMD EPYC).", "pydefect, finite-size charge corrections, 16 runs: 1 to 3 s each on 4 vCPUs, summing to 33 s.", "Its runs, timed or not, include those on the perfect crystal, and the semilocal search for the defect's structures."]}}